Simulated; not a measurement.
{"series": "AlHBr*, on the clean faces of conductors", "what_changes": "the face", "about": "These values are gathered from the members' own records, and the series may have further members that aren't given here. A pair of members is compared in the methods that have both. The methods disagree on it if two put it in opposite orders, each by more than any stated margin, and it's otherwise too close to tell if one is within that margin. Signs are counted likewise. A percentage is null where the mean size is within the margin. Agreement between methods doesn't show that they're right.", "quantities": [{"quantity": "the energy of Al(solid) + HBr(g) → AlHBr*, in eV", "methods_and_checks": ["Plane-wave PAW DFT. rev-vdW-DF2 made the structures and vibrations, from starts that learned potentials proposed, and r²SCAN+rVV10, optB88-vdW and RPBE are single points on those structures. optB88-vdW is close kin to rev-vdW-DF2, so their agreement shows little, and RPBE has no dispersion, so it binds large fragments too weakly. A star marks what is adsorbed. Each fragment is alone in its cell on a clean face, where a film that grows is crowded and rough. Energies are electronic, with no zero-point energy unless they say so. Against 9 binding energies of H, O and small molecules on Ru, Rh and Ir, derived from measurements, the mean absolute error was 0.33 eV (29% of the mean size) in rev-vdW-DF2, 0.49 (43%) in r²SCAN+rVV10, 0.33 (29%) in optB88-vdW and 0.29 (25%) in RPBE. In rev-vdW-DF2, all of them were too strong. RPBE's error is mostly that of NH₃ and two alkanes, which it binds too weakly or not at all. In rev-vdW-DF2, 7 differences between them of over 0.2 eV (0.61 on average) were 25% off, and 100% had the right sign. So rev-vdW-DF2 missed our pass mark (0.2 eV and 25%, with differences under 50% off and 85% right in sign). Trends between faces are barely tested. No measured case had a halogen, a precursor or a large ligand, or was on Mo or a compound. In all 26 whole reactions that were checked against tabulated enthalpies (of metal halides, carbonyls and RuO₄), all four methods put the way from the gaseous precursor to the film too far uphill, by a mean 1.6 to 1.9 eV a molecule (47% to 57% of the mean size). Their spread doesn't show this error, and how it's shared among the steps is unknown."], "members": [{"member": "Al₃Sc(111)", "rev-vdW-DF2": -1.97, "r²SCAN+rVV10": -2.03, "optB88-vdW": -2.13, "RPBE": -1.58}, {"member": "Al₃Ta(110)", "rev-vdW-DF2": -1.7, "r²SCAN+rVV10": -1.82, "optB88-vdW": -1.83, "RPBE": -1.35}, {"member": "Al₃Ti(110)", "rev-vdW-DF2": -1.93, "r²SCAN+rVV10": -2.06, "optB88-vdW": -2.06, "RPBE": -1.58}, {"member": "D0₂₃-ZrAl₃(110)", "rev-vdW-DF2": -1.91, "r²SCAN+rVV10": -2.0, "optB88-vdW": -2.04, "RPBE": -1.59}, {"member": "Mo(110)", "note": "It is 0.15 eV higher in rev-vdW-DF2 in the lowest pose found with no bond past the usual limit. In DFT 4 of its 6 starts didn't stay whole, and the lowest of those became AlH* + Br*, so this minimum may be a high and short-lived one, whose energy is no guide to how strongly the face binds it.", "rev-vdW-DF2": -2.84, "r²SCAN+rVV10": -3.02, "optB88-vdW": -2.94, "RPBE": -2.13}, {"member": "W(110)", "note": "In DFT 1 of its 5 starts didn't stay whole, and the lowest of those became AlBr* + H*, so this minimum may be a high and short-lived one, whose energy is no guide to how strongly the face binds it.", "rev-vdW-DF2": -3.03, "r²SCAN+rVV10": -3.34, "optB88-vdW": -3.14, "RPBE": -2.68}, {"member": "γ-TiAl(110)", "note": "In DFT 1 of its 5 starts didn't stay whole, and the lowest of those became AlBr* + H*, so this minimum may be a high and short-lived one, whose energy is no guide to how strongly the face binds it.", "rev-vdW-DF2": -2.05, "r²SCAN+rVV10": -2.2, "optB88-vdW": -2.18, "RPBE": -1.71}], "agreement": {"margin": 0.05, "all methods but RPBE": {"on_each_member's_sign": {"agree": 7, "disagree": 0}, "on_each_pair's_order": {"agree": 17, "disagree": 0, "too_close_to_tell": 4}}, "all methods": {"on_each_member's_sign": {"agree": 7, "disagree": 0}, "on_each_pair's_order": {"agree": 17, "disagree": 0, "too_close_to_tell": 4}}, "r²SCAN+rVV10 against rev-vdW-DF2": {"on_each_member's_sign": {"agree": 7, "disagree": 0}, "on_each_pair's_order": {"agree": 18, "disagree": 0, "too_close_to_tell": 3}, "mean_difference": -0.149, "mean_absolute_difference_as_percent_of_the_mean_size": 6.7, "mean_absolute_difference_in_changes_between_members_as_percent_of_their_mean_size": 16.1}, "optB88-vdW against rev-vdW-DF2": {"on_each_member's_sign": {"agree": 7, "disagree": 0}, "on_each_pair's_order": {"agree": 18, "disagree": 0, "too_close_to_tell": 3}, "mean_difference": -0.127, "mean_absolute_difference_as_percent_of_the_mean_size": 5.8, "mean_absolute_difference_in_changes_between_members_as_percent_of_their_mean_size": 3.7}, "RPBE against rev-vdW-DF2": {"on_each_member's_sign": {"agree": 7, "disagree": 0}, "on_each_pair's_order": {"agree": 18, "disagree": 0, "too_close_to_tell": 3}, "mean_difference": 0.401, "mean_absolute_difference_as_percent_of_the_mean_size": 18.2, "mean_absolute_difference_in_changes_between_members_as_percent_of_their_mean_size": 21.3}}}]}